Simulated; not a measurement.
{"formula": "K11LiMn4O16", "space_group": "I-42m", "property": "altermagnetism and spin splitting", "method": {"name": "r²SCAN+U (U = 1.7 eV on Mn)", "program": "dft", "known_error": "Its classing of a given order agreed with a second analysis for all 137 antiferromagnets in our tests, and r²SCAN overstated the largest splitting by 40% in the one metal that we set against photoemission (Yang et al., arXiv:2405.12575)."}, "notes": ["These values belong to the calculated collinear order, which may well not be the real one, and another order would have others.", "The remaining notes are on the crystal's structure and ground state.", "In our tests on oxides, the gap in r²SCAN with a U missed measured ones by 0.5 eV on average, and was about as often too wide as too narrow.", "r²SCAN+U can choose the wrong magnetic order, or give one to a crystal that really has none."], "caution": "The crystal's structure or ground state is in some doubt; see the notes after the results.", "structure": {"cell": {"a": 7.876, "c": 17.187}, "sites": [["K", "2a", 0, 0, 0], ["K", "4c", 0, 0.5, 0], ["K", "4d", 0, 0.5, 0.25], ["K", "4e", 0, 0, 0.2123], ["K", "8i", 0.197, 0.197, 0.3776], ["Li", "2b", 0, 0, 0.5], ["Mn", "8i", 0.2415, 0.2415, 0.1254], ["O", "8i", 0.1428, 0.1428, 0.5612], ["O", "8i", 0.21, 0.21, 0.7189], ["O", "16j", 0.0315, 0.2769, 0.1129]], "relaxed_in": "r²SCAN+U (U = 1.7 eV on Mn)", "starting_structure": "a measured one from the Crystallography Open Database"}, "values": {"is_altermagnet": true, "largest_spin_moment_within_a_sphere_μB": 1.54, "wave_type": "d", "mean_splitting_in_the_top_1_eV_of_filled_states_eV": 0.009, "mean_splitting_in_the_bottom_1_eV_of_empty_states_eV": 0.007, "largest_splitting_in_those_filled_states_eV": 0.042, "is_clearly_below_other_sorts_of_order": false, "best_other_order_less_best_altermagnet_meV_per_magnetic_atom": null}, "ground_state": {"method": "r²SCAN+U", "program": "dft", "energy_above_hull_meV_per_atom": 7, "magnetic_order": "antiferromagnetic", "kind_of_order_is_decided_in_this_method": false}, "notes_on_the_results": {"notes": ["In the calculated order, spins are opposed in all of the Mn–Mn pairs at 5.38 Å and in all at 5.57 Å. The real crystal's pattern can be another.", "It is an altermagnet, of d-wave type. No translation or inversion takes one spin's atoms to the other's, but a twofold rotation does. So the two spins' bands are split, with a sign that changes across two surfaces through Γ. Of the orders that were searched, the best that isn't an altermagnet came out no higher than it. That compares the best order of each sort on the structure and k-points of the search's rougher runs, and so leaves out what each gains by relaxing. An order that alternates from cell to cell is no altermagnet. For each of the 4 distinct ways to double the cell, the one that is most like this order was also run, with no atom moved from this order's own relaxed structure. The lowest of those, which alternates across the (001) planes, lies within 0.5 meV per Mn of it, which is too close to rank.", "The splittings leave out spin–orbit coupling, and are between each band and the same band of the other spin at its k-point. A mean splitting is over a mesh of 251 k-points that is skewed to keep off the planes where symmetry allows no splitting. The largest splitting found in the top 1 eV of the filled states is 0.042 eV, between −0.06 and −0.02 eV from the valence top, at the zone-boundary point k = (0.5, 0, 0.5). Bands are paired in order of energy, which understates a splitting where they cross. Here k is in the reciprocal axes of the conventional cell.", "The remaining notes are on the crystal's structure and ground state.", "The magnetic order is undecided, since the lowest states are too close to rank with confidence.", "The gap depends on the order: in r²SCAN+U and on the same k-points, another state, with a net moment of 4.0 μB per formula unit, has a gap that is 0.13 eV narrower."]}, "run_times": {"this_property": ["r²SCAN+U single point with band energies (32 atoms, 75 k-points, bands at 125 k-points, spin-polarised): 2.8 min on 16 vCPUs (AMD EPYC).", "r²SCAN+U single point, 5 runs (spin-polarised): from 45 s (32 atoms, 4×4×4 k-mesh) to 87 s (64 atoms, 32 k-points) on 16 vCPUs (AMD EPYC), summing to 5.2 min.", "Together these used 2.1 vCPU-hours."]}}